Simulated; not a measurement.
{"formula": "Zr2Cu4As5", "space_group": "I4/mmm", "property": "electric field gradients and quadrupole couplings", "method": {"name": "r²SCAN", "program": "dft", "known_error": "In our tests on 74 crystals, 83 quadrupole couplings of various elements lay typically 10% from the measured ones, and within 25% four times in five, though small ones can be far off."}, "notes": ["The gradients are for atoms at rest. Vzz is the tensor's principal value of largest size. A coupling is the size of eQVzz/h, for the isotope's tabulated quadrupole moment Q (Stone, IAEA, INDC(NDS)-0833, 2021). A site's number counts its element's sites in the structure's order."], "caution": "Some of these results are doubtful; see the notes after them.", "structure": {"cell": {"a": 3.804, "c": 24.973}, "sites": [["Zr", "4e", 0, 0, 0.1661], ["Cu", "8g", 0, 0.5, 0.0621], ["As", "2a", 0, 0, 0], ["As", "4d", 0, 0.5, 0.25], ["As", "4e", 0, 0, 0.3733]], "relaxed_in": "r²SCAN", "starting_structure": "a calculated one, made by putting other elements into a structure from the Materials Project or the Crystallography Open Database and relaxing it with the learned potential PET-OMat"}, "values": {"sites": {"Zr": {"Vzz_1e21_V_per_m2": -0.05, "asymmetry": 0.0, "isotope": "91Zr", "quadrupole_coupling_size_MHz": 0.202, "highest_NQR_line_MHz": 0.061}, "Cu": {"Vzz_1e21_V_per_m2": -1.1, "asymmetry": 0.24, "Vzz_axis": "at right angles to c", "isotope": "63Cu", "quadrupole_coupling_size_MHz": 5.84, "highest_NQR_line_MHz": 2.95}, "As1": {"Vzz_1e21_V_per_m2": 4.22, "asymmetry": 0.0, "isotope": "75As", "quadrupole_coupling_size_MHz": 31.7, "highest_NQR_line_MHz": 15.9}, "As2": {"Vzz_1e21_V_per_m2": -18.8, "asymmetry": 0.0, "isotope": "75As", "quadrupole_coupling_size_MHz": 141, "highest_NQR_line_MHz": 70.6}, "As3": {"Vzz_1e21_V_per_m2": 0.89, "asymmetry": 0.0, "isotope": "75As", "quadrupole_coupling_size_MHz": 6.72, "highest_NQR_line_MHz": 3.36}}}, "ground_state": {"method": "r²SCAN", "program": "dft", "energy_above_hull_meV_per_atom": 36, "magnetic_order": "none"}, "notes_on_the_results": {"notes": ["At Cu, a coarser mesh of k-points changes the gradient by 7%.", "By Löwdin's projections, Cu's d orbitals hold 9.76 electrons, and dxy + dx²−y² − (dxz + dyz)/2 − dz² is −0.04, with z along the axis of Vzz. These counts move charge from anions to cations, so they compare only between sites with like neighbours, and to about 0.03 electron. A positive imbalance makes Vzz more positive, but uneven p orbitals, which aren't counted, often outweigh it.", "At Zr, As1, As2 and As3, a coarser mesh of k-points may change the gradient by up to a quarter, or by 0.04 × 10²¹ V/m² where it is small."]}, "run_times": {"this_property": ["r²SCAN single point with electric field gradients (11 atoms, 1,152 k-points): 13 s on 16 vCPUs (AMD EPYC).", "r²SCAN single point with electric field gradients (11 atoms, 484 k-points): 30 s on 4 vCPUs (AMD EPYC).", "r²SCAN single point (11 atoms, 484 k-points): 44 s on 4 vCPUs (AMD EPYC).", "Together these used 8.4 vCPU-minutes."]}}